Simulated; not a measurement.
{"formula": "TiV4Mn", "space_group": "C2/m", "property": "orbital make-up of the electronic states", "method": {"name": "r²SCAN, with Löwdin's projections of the states", "program": "our DFT code", "known_error": "In our tests on 61 crystals, our DFT code and VASP agreed within 0.05 eV on a centre and 1 point on a share nine times in ten, but another choice of orbitals often changes a share by 10 to 60% of itself, and typically moves a centre by 0.1 eV, or by 0.3 for an early metal's d and 0.7 for a metal's p."}, "notes": ["Our DFT code projects the states on free atoms' orbitals, made orthogonal by Löwdin's method, and our own script averages over energy, so counts and shares are approximate.", "A shell's centre is the mean energy of the middle 80% of its filled states, over all its element's atoms, and its marks are the means around their 10% and 90% points. Its count includes its share of the bonds, so a formally empty shell has one too.", "Energies are from the Fermi level, and states are counted down to −12 eV, or −17 for Ti 3d and V 3d. A shell may have gaps between its marks, so its centre is a mean and needn't be a level. Weight in a distant band can pull a mark far out, and the centre too.", "Densities of states are of both spins, and are converged to about 5%, except beside narrow peaks and in dips. Those at the Fermi level are averaged over about 0.1 eV, so beside a steep edge they take in its tail.", "The rest of the states lies in shells that aren't named, such as most elements' outer s, or in no orbital, as between the atoms. Most metals' empty p shells aren't projected on, so their neighbours' counts and shares take in part of that weight.", "The remaining notes are on the crystal's structure and ground state.", "r²SCAN can give a metal moments that are too large, or that the real one lacks, and can choose the wrong order."], "structure": {"cell": {"a": 9.148, "b": 4.206, "c": 5.375, "beta": 126.27}, "sites": [["Ti", "2a", 0, 0, 0], ["V", "4i", 0.3214, 0, 0.6482], ["V", "4i", 0.3419, 0, 0.1684], ["Mn", "2c", 0, 0, 0.5]], "relaxed_in": "r²SCAN", "starting_structure": "a calculated one from the Alexandria database"}, "values": {"filled_shells": {"Ti 3d": {"electrons_per_atom": 3.0, "centre_eV": -1.59, "lower_mark_eV": -3.1, "upper_mark_eV": -0.4}, "V 3d": {"electrons_per_atom": 4.0, "centre_eV": -1.29, "lower_mark_eV": -2.9, "upper_mark_eV": -0.2}, "Mn 3d": {"electrons_per_atom": 5.8, "centre_eV": -2.09, "lower_mark_eV": -3.2, "upper_mark_eV": -0.7}}, "states_at_the_fermi_level_per_eV_per_atom": 1.02, "mean_states_per_eV_per_atom_in_ranges_from_the_fermi_level": {"−1.5 to 0 eV": 1.6, "−0.3 to 0 eV": 1.61, "0 to 0.3 eV": 0.75, "0 to 1.5 eV": 0.8}, "shares_at_the_fermi_level_percent": {"V 3d": 67, "Ti 3d": 7, "Mn 3d": 7, "the rest": 19}, "states_at_the_fermi_level_per_eV_per_atom_of_its_element": {"Ti 3d": 0.45, "V 3d": 1.02, "Mn 3d": 0.43}}, "ground_state": {"method": "r²SCAN", "program": "our DFT code", "energy_above_hull_meV_per_atom": 55, "magnetic_order": "antiferromagnetic"}, "notes_on_the_results": {"notes": ["Within 1.5 eV of the Fermi level the density of states, per eV and atom and averaged over about 0.1 eV, is highest (1.86) at −0.30 eV. Within 1.5 eV of the Fermi level it is lowest (0.46) at +0.40 eV."]}, "run_times": {"this_property": ["Our DFT code, r²SCAN single point with density of states (12 atoms, 315 k-points, 1,728-point k-mesh for the density of states, spin-polarised): 65 s on 16 vCPUs (AMD EPYC)."]}}